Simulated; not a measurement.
{"formula": "SrZn2InAl", "space_group": "I4mm", "property": "electric field gradients and quadrupole couplings", "method": {"name": "r²SCAN", "program": "dft", "known_error": "In our tests on 74 crystals, 83 quadrupole couplings of various elements lay typically 10% from the measured ones, and within 25% four times in five, though small ones can be far off."}, "notes": ["The gradients are for atoms at rest. Vzz is the tensor's principal value of largest size. A coupling is the size of eQVzz/h, for the isotope's tabulated quadrupole moment Q (Stone, IAEA, INDC(NDS)-0833, 2021).", "Spin–orbit coupling is left out, which can move the gradients at and beside In. In our tests it moved some heavy elements' by next to nothing, and Bi's in Bi₂Se₃ by over half."], "caution": "Some of these results are doubtful; see the notes after them.", "values": {"sites": {"Sr": {"Vzz_1e21_V_per_m2": 2.0, "asymmetry": 0.0, "isotope": "87Sr", "quadrupole_coupling_size_MHz": 14.8, "highest_NQR_line_MHz": 2.46}, "Zn": {"Vzz_1e21_V_per_m2": 2.17, "asymmetry": 0.92, "isotope": "67Zn", "quadrupole_coupling_size_MHz": 6.39, "highest_NQR_line_MHz": 1.71}, "In": {"Vzz_1e21_V_per_m2": -1.72, "asymmetry": 0.0, "isotope": "115In", "quadrupole_coupling_size_MHz": 32.2, "highest_NQR_line_MHz": 5.36}, "Al": {"Vzz_1e21_V_per_m2": 0.96, "asymmetry": 0.0, "Vzz_axis": "along c (towards a neighbouring In)", "isotope": "27Al", "quadrupole_coupling_size_MHz": 3.39, "highest_NQR_line_MHz": 1.02}}}, "structure": {"cell": {"a": 4.488, "c": 11.191}, "sites": [["Sr", "2a", 0, 0, 0], ["Zn", "4b", 0, 0.5, 0.2373], ["In", "2a", 0, 0, 0.3772], ["Al", "2a", 0, 0, 0.6231]], "relaxed_in": "r²SCAN", "starting_structure": "a calculated one from the Open Quantum Materials Database"}, "ground_state": {"method": "r²SCAN", "program": "dft", "energy_above_hull_meV_per_atom": 78, "magnetic_order": "none"}, "notes_on_the_results": {"notes": ["By Löwdin's projections, Al's p orbital along the axis of Vzz holds 0.85 electrons, and the two across it 0.99 each on average. These counts move charge from anions to cations, so they compare only between sites with like neighbours, and to about 0.03 electron. In our tests an imbalance of under 0.2 electron followed the gradient poorly.", "At Sr, Zn and In, a coarser mesh of k-points may change the gradient by up to a quarter, or by 0.04 × 10²¹ V/m² where it is small.", "Where the asymmetry is near 1, Vzz's sign and axis say little."]}, "run_times": {"this_property": ["r²SCAN single point with electric field gradients (5 atoms, 3,888 k-points): 18 s on 16 vCPUs (Intel Xeon).", "r²SCAN single point with electric field gradients (5 atoms, 1,600 k-points): 14 s on 4 vCPUs (AMD EPYC).", "r²SCAN single point (5 atoms, 864 k-points): 12 s on 4 vCPUs (AMD EPYC).", "Together these used 6.5 vCPU-minutes."]}}